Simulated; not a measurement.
{"formula": "WCo3", "space_group": "Pmmn", "property": "surface energy and work function", "of": {"face": "(0 1 0)", "terminations": ["2 Co, with WCo at 1.28 Å beneath it as cut", "WCo, with 2 Co at 1.28 Å beneath it as cut"]}, "method": {"name": "r²SCAN on a slab", "program": "dft", "known_error": "In our r²SCAN tests on four faces of Fe and Ni, work functions were 0.25 to 1.0 eV too low, and Fe's mean surface energy matched measurement; other magnets' are untested."}, "notes": ["The slab was started in the crystal's magnetic order, and no other was tried at the face.", "The surface stress is rough: in our test on one face of a metal, it went from 0.8 to 1.9 N/m with the mesh and the thickness.", "The moments are sizes, for each element's outermost atoms, however deep those lie. Each is within a sphere whose radius is about 0.4 of its atom's shortest bond, so a change in that bond at the face changes the value by that alone.", "The cut breaks 33.1 Co–Co (2.47 to 2.61 Å) and 33.1 W–Co (2.54 to 2.56 Å) bonds per nm², for the two new faces together.", "The slab's two sides differ, so its energy and stress are their means, and any pair of numbers is in the order of the terminations.", "The slab is bare and stoichiometric. A learned potential (PET-OMat) chose its cut and starting positions, from which r²SCAN relaxed it, with its middle held. A reconstruction may have been missed, and no other thickness was tried.", "The values leave out spin–orbit coupling.", "The remaining notes are on the crystal's structure and ground state.", "r²SCAN puts the magnetic metals Cr, Fe and Co too low in energy beside many of their compounds, so one that has been made can seem unstable, most of all where that element is among its competing phases.", "r²SCAN can give a metal moments that are too large, or that the real one lacks, and can choose the wrong order."], "values": {"mean_surface_energy_J_per_m2": 2.95, "work_function_eV": [4.45, 4.37], "mean_tensile_surface_stress_averaged_over_directions_N_per_m": 2.0, "outer_atoms_move_out_from_slab_middle_A": [{"Co": -0.04}, {"W": -0.18, "Co": -0.02}], "moment_within_spheres_of_topmost_atoms_μB": [{"Co": 1.96}, {"Co": 1.89}], "their_moment_within_spheres_in_the_crystal_μB": [{"Co": 1.12}, {"Co": 1.5}]}, "structure": {"origin_choice": 2, "cell": {"a": 4.128, "b": 5.124, "c": 4.39}, "sites": [["W", "2a", 0.25, 0.25, 0.1619], ["Co", "2b", 0.25, 0.75, 0.1828], ["Co", "4e", 0.25, -0.0024, 0.6645]], "relaxed_in": "r²SCAN", "starting_structure": "a calculated one from the Alexandria database", "slab": {"atoms": 48, "thickness_A": 15.4, "surface_cell": {"a": 4.13, "b": 8.78, "gamma": 90.0}}}, "ground_state": {"method": "r²SCAN", "program": "dft", "energy_above_hull_meV_per_atom": 105, "magnetic_order": "antiferromagnetic"}, "notes_on_the_results": {"notes": ["Another cut of this face gives 2.96 J/m².", "The remaining notes are on the crystal's structure and ground state.", "Another structure of this formula, a measured one (COD 1524836) in space group P6_3/mmc, lies 17 meV per atom below the crystal."]}, "run_times": {"this_property": ["The learned potential PET-OMat, first guess at the structure, which DFT may not use (16 atoms): 7 s on 4 vCPUs (AMD EPYC).", "The learned potential PET-OMat, screening and relaxations of candidate slabs, 3 runs (at most 96 atoms): from 26 s (1 face) to 2.0 min (12 faces) on 16 vCPUs (AMD EPYC), summing to 3.4 min.", "r²SCAN relaxation in a fixed cell, 4 runs (spin-polarised, cell with vacuum): from 65 s (32 atoms, 72 k-points, 5 steps) to 4.2 min (48 atoms, 45 k-points, 6 steps) on 16 vCPUs (AMD EPYC), summing to 10 min.", "r²SCAN single point, 7 runs (spin-polarised): from 34 s (16 atoms, 1,232 k-points) to 6.0 min (48 atoms, 98 k-points, cell with vacuum) on 16 vCPUs, summing to 15 min.", "Together these used 7.7 vCPU-hours.", "These runs were for 4 cuts of its faces together."]}}